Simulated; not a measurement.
{"material": "Au(111) on ReO₃(110) (rhenium trioxide structure)", "family": "metal films on metallic oxides", "design": {"metal": "Au(111)", "substrate": "ReO3(110)"}, "interface": "Au(111) on ReO₃(110) (rhenium trioxide structure)", "metal_structure": "fcc", "model": "A clean film on a clean face, at 0 K. It is strained to a common cell with at least six of its atoms to a layer, and never to a smaller one or a multiple of that, even where the two lattices match, so it usually meets the face at many different sites. The work of adhesion is the work to part them, or twice the metal's surface energy if that is less. The contact angle follows from it by the Young–Dupré equation.", "method": "r²SCAN+rVV10 with PAW, in the DFT code. The learned potential PET-MAD searched for the face's reconstruction and the film's placing, and DFT relaxed the lowest that it found, with the ceramic's lower half held and the film's outer layers rigid. There is no dipole correction. The film was laid on two reconstructions. The first is from a search of the face's smallest cell, and the second is the lowest that fits this cell from further searches, of larger cells too. The work is counted from the more stable interface, which is the second, to the lower of the two bare slabs and of the two free films. The structures, the distances and the work before the sides relax are that interface's. The ceramic's surface energy is that of the lowest reconstruction that PET-MAD found in short searches of the face's smallest cell and of larger ones, by r²SCAN+rVV10, with its own PAW datasets and a smooth cutoff centred on 540 eV. It was relaxed on the slab's top, and the underside's share was taken off, so that the value is for a slab with it on both faces. A longer search might lower it. Each material's crystal, the ceramic's surface energy and the metal's were calculated once beforehand, and aren't among this design's timed runs. The crystals are from the DFT code, and a surface energy whose method isn't given above is from the DFT code.", "check_against_measurements": {"summary": "No measurement of wetting was found for these crystals, so the values are unchecked. On insulating oxides and halides, the same method's changes were 0.73 J/m² off, against 0.84 for predicting none.", "properties": {}}, "known_limit": "There is no Hubbard U, and no spin unless the metal is a magnet, so the oxide's metal ions at the cut face may be poorly described.", "warnings": ["This face is polar, so half of its outermost plane was moved to the slab's other side. A real one may be compensated otherwise."], "caution": "Some of these results are doubtful; see the notes after them.", "work_of_adhesion_J_per_m2": 0.34, "work_to_part_J_per_m2": 0.34, "work_to_part_before_sides_relax_J_per_m2": 0.35, "work_to_part_by_PET_MAD_J_per_m2": 0.02, "given_back_as_sides_relax_J_per_m2": {"film": 0.0, "ceramic": 0.01}, "contact_angle_degrees": 136, "metal_surface_energy_J_per_m2": 1.22, "ceramic_surface_energy_mean_of_both_faces_J_per_m2": 0.85, "first_layer_above_highest_ceramic_atom_angstrom": 2.63, "first_layer_to_nearest_ceramic_atom": {"Au–O": {"least_angstrom": 2.73, "mean_angstrom": 3.24, "film_atoms": 11, "film_atoms_near_the_least": 4, "near_means_within_angstrom": 0.35}, "Au–Re": {"least_angstrom": 4.07, "mean_angstrom": 4.47, "film_atoms": 11, "film_atoms_near_the_least": 6, "near_means_within_angstrom": 0.35}}, "in_the_top_angstrom_of_a_cell_of_the_bare_face": "4 O, over the 4 cells that the film spans, for the reconstruction under the film", "area_angstrom2": 79.1, "film_principal_strains": [0.0266, -0.0373], "angle_as_laid_between_film_shortest_in_plane_bond_and_face_shortest_repeat_degrees": 19.5, "k_mesh": [4, 3, 1], "crystals": ["ReO₃ is indexed in Pm-3m, with a = 3.740 Å, as DFT relaxed it. It started from the Crystallography Open Database's entry 1010031, which PET-MAD relaxed first."], "structure_relaxed_by_PET_MAD": {"cell_angstrom": [[0.0, 7.481, 0.0], [-10.579, 0.0, 0.0], [0.0, 0.0, 32.055]], "elements": ["O", "O", "O", "O", "Re", "Re", "Re", "Re", "O", "O", "O", "O", "O", "O", "O", "O", "O", "O", "O", "O", "Re", "Re", "Re", "Re", "O", "O", "O", "O", "O", "O", "O", "O", "O", "O", "O", "O", "Re", "Re", "Re", "Re", "O", "O", "O", "O", "O", "O", "O", "O", "O", "O", "O", "O", "Re", "Re", "Re", "Re", "O", "O", "O", "O", "O", "O", "O", "O", "Au", "Au", "Au", "Au", "Au", "Au", "Au", "Au", "Au", "Au", "Au", "Au", "Au", "Au", "Au", "Au", "Au", "Au", "Au", "Au", "Au", "Au", "Au", "Au", "Au", "Au", "Au", "Au", "Au", "Au", "Au", "Au", "Au", "Au", "Au", "Au", "Au", "Au", "Au", "Au", "Au", "Au", "Au", "Au"], "positions_angstrom": [[-5.312, 0.001, 5.5], [-0.023, 0.001, 5.5], [-5.312, 3.742, 5.5], [-0.023, 3.742, 5.5], [-10.569, 7.478, 7.196], [-5.28, 7.478, 7.196], [-10.569, 3.738, 7.196], [-5.28, 3.738, 7.196], [-10.569, 1.87, 7.261], [-5.279, 1.87, 7.261], [-10.569, 5.61, 7.261], [-5.279, 5.61, 7.261], [-3.839, 0.0, 8.269], [-9.129, 0.0, 8.269], [-3.839, 3.74, 8.269], [-9.129, 3.74, 8.269], [-1.383, 0.0, 8.324], [-6.673, 0.0, 8.324], [-1.383, 3.741, 8.324], [-6.673, 3.741, 8.324], [-2.642, 0.0, 9.772], [-7.932, 0.0, 9.772], [-2.642, 3.741, 9.772], [-7.932, 3.741, 9.772], [-2.646, 1.87, 9.753], [-7.936, 1.87, 9.753], [-2.646, 5.611, 9.753], [-7.936, 5.611, 9.753], [-1.322, 0.0, 11.059], [-6.612, 0.0, 11.059], [-1.322, 3.74, 11.059], [-6.612, 3.74, 11.059], [-3.967, 0.0, 11.059], [-9.257, 0.0, 11.059], [-3.967, 3.74, 11.059], [-9.257, 3.74, 11.059], [-10.579, 7.478, 12.371], [-5.29, 7.479, 12.372], [-10.579, 3.738, 12.372], [-5.289, 3.739, 12.37], [-0.139, 1.869, 12.419], [-5.148, 1.869, 12.417], [-10.437, 5.608, 12.416], [-5.429, 5.609, 12.418], [-3.966, 7.235, 13.759], [-9.258, 0.236, 13.76], [-3.968, 3.98, 13.76], [-9.254, 3.495, 13.762], [-1.328, 7.23, 13.754], [-6.616, 0.246, 13.757], [-1.325, 3.986, 13.758], [-6.616, 3.493, 13.755], [-2.645, 0.376, 14.848], [-7.936, 7.098, 14.85], [-2.645, 3.358, 14.85], [-7.931, 4.116, 14.851], [-1.473, 1.867, 15.095], [-7.938, 0.516, 16.279], [-2.642, 4.253, 16.279], [-6.761, 5.609, 15.096], [-2.646, 6.964, 16.278], [-9.1, 5.606, 15.121], [-3.812, 1.867, 15.112], [-7.917, 3.223, 16.282], [-2.884, 8.746, 19.277], [-1.911, 13.502, 19.275], [-0.955, 10.78, 19.264], [-5.763, 9.421, 19.274], [-4.805, 6.703, 19.278], [-3.845, 11.464, 19.268], [-8.657, 10.109, 19.266], [-7.688, 7.381, 19.268], [-6.721, 12.142, 19.273], [-10.574, 8.064, 19.276], [-9.613, 12.826, 19.272], [-2.579, 10.364, 21.745], [-1.618, 7.644, 21.748], [-0.657, 12.405, 21.747], [-5.464, 11.045, 21.748], [-4.504, 8.323, 21.753], [-3.542, 13.084, 21.742], [-8.351, 11.723, 21.746], [-7.39, 9.006, 21.738], [-6.43, 13.765, 21.747], [-10.275, 9.684, 21.745], [-9.31, 6.963, 21.747], [-2.282, 11.959, 24.187], [-1.32, 9.239, 24.187], [-0.358, 6.519, 24.187], [-5.167, 12.639, 24.187], [-4.205, 9.919, 24.187], [-3.244, 7.199, 24.187], [-8.052, 13.32, 24.187], [-7.091, 10.599, 24.187], [-6.129, 7.879, 24.187], [-9.976, 11.279, 24.187], [-9.014, 8.559, 24.187], [-2.923, 8.786, 26.555], [-1.961, 13.546, 26.555], [-1.0, 10.826, 26.555], [-5.808, 9.466, 26.555], [-4.846, 6.746, 26.555], [-3.885, 11.506, 26.555], [-8.694, 10.146, 26.555], [-7.732, 7.426, 26.555], [-6.77, 12.186, 26.555], [-10.617, 8.106, 26.555], [-9.655, 12.866, 26.555]]}, "structure_relaxed_by_DFT": {"cell_angstrom": [[0.0, 7.481, 0.0], [-10.579, 0.0, 0.0], [0.0, 0.0, 32.055]], "elements": ["O", "O", "O", "O", "Re", "Re", "Re", "Re", "O", "O", "O", "O", "O", "O", "O", "O", "O", "O", "O", "O", "Re", "Re", "Re", "Re", "O", "O", "O", "O", "O", "O", "O", "O", "O", "O", "O", "O", "Re", "Re", "Re", "Re", "O", "O", "O", "O", "O", "O", "O", "O", "O", "O", "O", "O", "Re", "Re", "Re", "Re", "O", "O", "O", "O", "O", "O", "O", "O", "Au", "Au", "Au", "Au", "Au", "Au", "Au", "Au", "Au", "Au", "Au", "Au", "Au", "Au", "Au", "Au", "Au", "Au", "Au", "Au", "Au", "Au", "Au", "Au", "Au", "Au", "Au", "Au", "Au", "Au", "Au", "Au", "Au", "Au", "Au", "Au", "Au", "Au", "Au", "Au", "Au", "Au", "Au", "Au"], "positions_angstrom": [[-5.312, 0.001, 5.5], [-0.023, 0.001, 5.5], [-5.312, 3.742, 5.5], [-0.023, 3.742, 5.5], [-10.569, 7.478, 7.196], [-5.28, 7.478, 7.196], [-10.569, 3.738, 7.196], [-5.28, 3.738, 7.196], [-10.569, 1.87, 7.261], [-5.279, 1.87, 7.261], [-10.569, 5.61, 7.261], [-5.279, 5.61, 7.261], [-3.839, 0.0, 8.269], [-9.129, 0.0, 8.269], [-3.839, 3.74, 8.269], [-9.129, 3.74, 8.269], [-1.383, 0.0, 8.324], [-6.673, 0.0, 8.324], [-1.383, 3.741, 8.324], [-6.673, 3.741, 8.324], [-2.642, 0.0, 9.772], [-7.932, 0.0, 9.772], [-2.642, 3.741, 9.772], [-7.932, 3.741, 9.772], [-2.646, 1.87, 9.753], [-7.936, 1.87, 9.753], [-2.646, 5.611, 9.753], [-7.936, 5.611, 9.753], [-1.322, 0.0, 11.059], [-6.612, 0.0, 11.059], [-1.322, 3.74, 11.059], [-6.612, 3.74, 11.059], [-3.967, 0.0, 11.059], [-9.257, 0.0, 11.059], [-3.967, 3.74, 11.059], [-9.257, 3.74, 11.059], [-10.579, 7.479, 12.367], [-5.289, 7.478, 12.367], [-10.579, 3.738, 12.367], [-5.29, 3.738, 12.366], [-0.127, 1.868, 12.418], [-5.163, 1.868, 12.42], [-10.452, 5.609, 12.42], [-5.416, 5.608, 12.417], [-3.954, 7.262, 13.774], [-9.244, 0.209, 13.779], [-3.954, 3.95, 13.775], [-9.243, 3.522, 13.774], [-1.339, 7.266, 13.772], [-6.628, 0.204, 13.775], [-1.338, 3.948, 13.775], [-6.629, 3.524, 13.772], [-2.646, 0.369, 14.874], [-7.935, 7.096, 14.876], [-2.646, 3.359, 14.874], [-7.936, 4.107, 14.875], [-1.489, 1.865, 15.19], [-7.93, 0.54, 16.292], [-2.649, 4.286, 16.285], [-6.778, 5.602, 15.192], [-2.645, 6.919, 16.283], [-9.094, 5.602, 15.189], [-3.805, 1.865, 15.183], [-7.935, 3.172, 16.282], [-2.884, 8.722, 18.919], [-1.906, 13.47, 18.938], [-0.948, 10.746, 18.911], [-5.756, 9.393, 18.911], [-4.808, 6.681, 18.911], [-3.852, 11.439, 18.92], [-8.661, 10.082, 18.935], [-7.685, 7.346, 18.927], [-6.72, 12.116, 18.915], [-10.578, 8.037, 18.905], [-9.62, 12.802, 18.892], [-2.576, 10.366, 21.332], [-1.617, 7.644, 21.335], [-0.65, 12.401, 21.332], [-5.465, 11.044, 21.335], [-4.498, 8.322, 21.336], [-3.54, 13.083, 21.328], [-8.349, 11.727, 21.33], [-7.385, 9.004, 21.325], [-6.426, 13.766, 21.336], [-10.27, 9.68, 21.336], [-9.31, 6.963, 21.327], [-2.277, 12.007, 23.712], [-1.316, 9.286, 23.712], [-0.354, 6.566, 23.712], [-5.163, 12.687, 23.712], [-4.201, 9.966, 23.712], [-3.239, 7.246, 23.712], [-8.048, 13.367, 23.712], [-7.086, 10.646, 23.712], [-6.124, 7.926, 23.712], [-9.971, 11.327, 23.712], [-9.01, 8.606, 23.712], [-2.918, 8.833, 26.08], [-1.957, 13.594, 26.08], [-0.995, 10.873, 26.08], [-5.804, 9.513, 26.08], [-4.842, 6.793, 26.08], [-3.88, 11.553, 26.08], [-8.689, 10.193, 26.08], [-7.727, 7.473, 26.08], [-6.766, 12.233, 26.08], [-10.612, 8.153, 26.08], [-9.651, 12.913, 26.08]]}, "notes_on_the_results": {"warnings": ["The face's reconstructions come from short searches, so the film or the bare face may prefer yet another."]}, "run_times": ["search of a film's placings with PET-MAD (108 atoms): 100 s on 16 vCPUs (AMD EPYC).", "r²SCAN+rVV10 relaxation of a slab, 5 runs (44 to 108 atoms): 42 to 1,187 s each on 16 vCPUs (AMD EPYC, Intel Xeon).", "r²SCAN+rVV10 single point of a bare slab, 2 runs (64 atoms): 44 to 53 s each on 16 vCPUs (Intel Xeon).", "r²SCAN+rVV10 single point of a bare film in the DFT code, 2 runs (44 atoms): 50 to 91 s each on 16 vCPUs (AMD EPYC, Intel Xeon).", "r²SCAN+rVV10 single point of a joined cell, 2 runs (108 atoms): 109 to 254 s each on 16 vCPUs (Intel Xeon).", "search of a film's placings with PET-MAD (108 atoms): 119 s on 16 vCPUs (AMD EPYC).", "r²SCAN+rVV10 relaxation of a joined cell (108 atoms): 2,946 s on 16 vCPUs (Intel Xeon).", "r²SCAN+rVV10 relaxation of a bare slab, 2 runs (64 atoms): 219 to 227 s each on 16 vCPUs (Intel Xeon).", "r²SCAN+rVV10 relaxation of a bare film in the DFT code, 2 runs (44 atoms): 265 to 736 s each on 16 vCPUs (Intel Xeon)."]}